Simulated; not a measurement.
{"title": "SiH₂Br₂(g) → SiH₂Br* + Br*, at the two atoms of one dimer (bare Si and bare Si) on otherwise Cl-covered Si(001)-2×1", "sort": "dissociative adsorption", "process": "epitaxy on Si from the vapour, or its doping, pretreatment or contamination", "equation": "SiH₂Br₂(g) → SiH₂Br* + Br*", "surface": "Cl-covered Si(001)-2×1: rows of dimers, eight to a cell. Each dangling bond bears Cl, except at the reacting site. The site is the two atoms of one dimer (Si and Si), which are bare. What it costs to uncover a site isn't counted. In the equation, * marks a group on the surface.", "molecules": ["dibromosilane"], "series": [{"series": "dissociative adsorption, as the reaction changes (crystal: Si; face: (001)-2×1; cover of the other sites: Cl; at the two atoms of one dimer (bare Si and bare Si))", "what_changes": "the reaction", "here": "SiH₂Br₂(g) → SiH₂Br* + Br*"}, {"series": "dissociative adsorption, as the cover of the other sites changes (reaction: SiH₂Br₂(g) → SiH₂Br* + Br*; crystal: Si; face: (001)-2×1; at the two atoms of one dimer (bare Si and bare Si))", "what_changes": "the cover of the other sites", "here": "Cl"}], "method": {"slab": "The slab has 7 atomic layers, and was built at the bulk's r²SCAN+rVV10 lattice constants. Its lowest two layers are held, as is the underside's ending of H. The top's reconstruction and cover were chosen, and weren't tested against others. For this record DFT relaxed all but the 64 held atoms of the slab's 158 (Si₁₁₂H₃₂Cl₁₄), in a periodic cell of 15.37 by 15.37 Å at 90° (2.36 nm²) that is 27.5 Å high. Any DFT that went into making the slab beforehand, as for its lattice constants, was done in our DFT code, another plane-wave PAW code.", "dft": "Plane-wave PAW DFT in VASP 6.6.1, with a cutoff of 500 eV, the single k-point (0.25, 0.25), Gaussian smearing of 0.02 eV and a dipole correction. Each gas is one molecule in a box, at the same cutoff. The PAW datasets are VASP's Br_GW, Cl_h, H_GW and Si, whose projectors are applied in real space on slabs. Structures were converged on r²SCAN+rVV10's own forces, to 0.03 eV/Å unless a doubt says otherwise, by our optimiser, in which a learned potential only chooses the next point. Each energy is then a single point from a fresh start, with its total moment held at a whole number. Where a closed shell on a slab had orbitals that polarise easily, or a narrow gap, a start with opposed moments was tried too, and a triplet if that won, if the gap was narrow or, in r²SCAN+rVV10, if one atom had filled and empty levels close together. A molecule with a small gap was tried at other total moments. Other methods began from r²SCAN+rVV10's moments, and on a slab kept an open shell's total. The lowest state is given, and that search can miss a lower one. The values in HSE06-D3(BJ), rev-vdW-DF2 and RPBE are such single points on r²SCAN+rVV10's structures, and not those methods' own minima or saddles. RPBE has no dispersion term, so can put a state that dispersion binds, as it does a large adsorbed molecule, far too high. Short launches in RPBE start each run, seed its spins, and print the charges of r²SCAN+rVV10's orbitals, which they then hold still. Their energies and forces, of which VASP can warn, aren't used.", "search": "Paths were searched with the potential PET-MAD (PET-MAD-S 1.6, learned from r²SCAN without spin), with D3(BJ) added. From 2 choices of reacting atoms it relaxed 102 poses with the bonds half made, tried to climb from 10 of them to saddles, and drove the bonds from 10 other starts, and found 10 paths, repeats included. 2 of the lowest paths were then tried in DFT. The record gives one that runs downhill from the gas if there is one, and otherwise the lowest, preferring those without side reactions. Each saddle has a negative curvature in DFT, and was followed down on both sides. A lower path, or another reaction altogether, may exist. Any barrier between the gas and the path's start wasn't searched for in DFT.", "clusters": "A value “on a cluster” is the slab's in HSE06-D3(BJ), plus the named method's less HSE06-D3(BJ)'s on H14Br2Si10, which is cut from each structure around the reacting atoms, with H on its 12 cut bonds. A gas is its own cluster. Those runs are PySCF's, all-electron and scalar-relativistic (X2C), with density fitting and no counterpoise correction. The functionals are in x2c-TZVPPall with added diffuse functions, and the VV10 and rVV10 terms are evaluated on densities that were converged without them. Whatever the cluster leaves out, such as most of a molecule's binding by dispersion, stays the hybrid's. As a test of the cut, the change from r²SCAN+rVV10 to HSE06-D3(BJ) in the reaction energy differs by 0.09 eV between cluster and slab, or 4% of that value. In six other cases, ωB97M-V's values on a cluster lay a mean 0.07 eV (6%) from its values on the whole slab in our DFT code, mostly binding more, and 0.19 eV (25%) for one adsorption.", "zero_point_terms": "They are harmonic, from the vibrations of 11 atoms at and around the reacting bonds, with all the others held. Each is for r²SCAN+rVV10's own states, and needn't suit a method whose value is between others. DFT's are from central differences of 0.03 Å, which soften the turning of an X–H, so that a free H₂'s or HF's reads up to about 200i cm⁻¹. "}, "known_errors": ["This sort of step missed our check against measurements. Against 3 measured activation energies of hydrides' and HCl's sticking on Si(001) and Ge(001), with zero-point terms added and the lowest of our mechanisms for each, r²SCAN+rVV10 was off by 0.33 eV on average (98% of their mean size), and too low in each. On the same structures the error was 0.26 eV (77%) in HSE06-D3(BJ), 0.21 eV (62%) in rev-vdW-DF2, 0.19 eV (57%) in RPBE. An apparent activation energy of sticking is only a rough measure of the saddle's energy from the gas. These checks, and any counts of repeated searches, are from calculations in our DFT code, another code. On our DFT code's structures for 81 cases, VASP's barriers and energies differed from that code's by a mean 0.016 eV in r²SCAN+rVV10 (1.4% of their mean size), by 0.009 eV or less in HSE06-D3(BJ) and RPBE (under 1%), and by 0.031 eV in rev-vdW-DF2 (3%). In the 38 quickest of 64 cases that were repeated whole, r²SCAN+rVV10's values differed by a median 0.013 eV (1%). But three of those searches ended with another path or site, and had values up to fourfold, or 1.5 eV, apart.", "In 94 random steps of this kind, a second search with two to four times the tries found a path more than 0.1 eV lower, or one with no barrier, in 6, where barriers averaged 1.0 eV. Six slower ones hadn't ended, and neither search can find a mechanism that wasn't among its routes.", "In our DFT code, a finer k-mesh moved barriers and reaction energies by under 0.01 eV on average (under 1%), and by 0.17 eV at most.", "Energies are electronic ones, extrapolated to no smearing, with no zero-point, thermal or entropy terms and no spin–orbit coupling. They hold for this slab and coverage, and the slab's size wasn't varied for this case."], "reacting_bonds": {"site_and_mechanism": "SiH₂Br goes to a surface Si atom and Br to the other", "bonds_to_form": ["Si159–Si12", "Br160–Si11"], "bonds_to_break": ["Si159–Br160"]}, "outcome": "One saddle was found on the path.", "values": [{"quantity": "barrier", "definition": "The energy of the saddle less that of the path's start.", "eV": {"r²SCAN+rVV10": 0.1, "HSE06-D3(BJ)": 0.08, "rev-vdW-DF2": 0.11, "RPBE": 0.11, "ωB97M-V on a cluster": 0.19}, "agreement": "The slab's 3 methods with dispersion span 0.03 eV.", "zero_point_term_to_add_eV": {"r²SCAN+rVV10": -0.01}}, {"quantity": "saddle's energy from the gas", "definition": "The energy of the saddle less that of the reactants apart. It's negative where the saddle lies below the gas's level.", "eV": {"r²SCAN+rVV10": -0.68, "HSE06-D3(BJ)": -0.92, "rev-vdW-DF2": -0.72, "RPBE": 0.11, "ωB97M-V on a cluster": -0.73}, "agreement": "The slab's 3 methods with dispersion agree on the sign, and span 0.24 eV, or 35% of r²SCAN+rVV10's value. RPBE, without dispersion, has the opposite sign to r²SCAN+rVV10.", "zero_point_term_to_add_eV": {"r²SCAN+rVV10": 0.0}}, {"quantity": "reverse barrier", "definition": "The energy of the saddle less that of the path's end.", "eV": {"r²SCAN+rVV10": 1.74, "HSE06-D3(BJ)": 1.72, "rev-vdW-DF2": 1.54, "RPBE": 1.35, "ωB97M-V on a cluster": 1.78}, "agreement": "The slab's 3 methods with dispersion span 0.20 eV, or 11% of r²SCAN+rVV10's value.", "zero_point_term_to_add_eV": {"r²SCAN+rVV10": -0.03}}, {"quantity": "adsorption energy", "definition": "The energy of the path's start less that of the reactants apart. It's negative where the gas binds. In that state Si11–Br160 formed already, though none of the step's bonds has parted. Only places near the reacting sites were searched.", "eV": {"r²SCAN+rVV10": -0.78, "HSE06-D3(BJ)": -1.0, "rev-vdW-DF2": -0.83, "RPBE": 0.0, "ωB97M-V on a cluster": -0.92}, "agreement": "The slab's 3 methods with dispersion agree on the sign, and span 0.22 eV, or 28% of r²SCAN+rVV10's value.", "zero_point_term_to_add_eV": {"r²SCAN+rVV10": 0.01}}, {"quantity": "reaction energy", "definition": "The energy of the path's end less that of the reactants apart. It's negative where the step releases energy. The product is the minimum in which this path ends, and may not be the lowest.", "eV": {"r²SCAN+rVV10": -2.42, "HSE06-D3(BJ)": -2.63, "rev-vdW-DF2": -2.26, "RPBE": -1.24, "ωB97M-V on a cluster": -2.51}, "agreement": "The slab's 3 methods with dispersion agree on the sign, and span 0.37 eV, or 15% of r²SCAN+rVV10's value. RPBE, without dispersion, has the same sign as r²SCAN+rVV10.", "zero_point_term_to_add_eV": {"r²SCAN+rVV10": 0.04}}], "rate_constants": {"about": "log₁₀ of rates in s⁻¹ over one saddle at one site, by harmonic transition-state theory. Each takes its method's energies, and r²SCAN+rVV10's quantum vibrations of the atoms that the zero-point terms cover, with those under 50 cm⁻¹ raised to that. The spread is that of the methods with dispersion. It isn't the whole error, since tunnelling, other paths, anharmonic motion and the other atoms' entropy are left out. None is given where a barrier is too low for the theory, or from a molecule that the method binds by under 3kT. They haven't been checked against measurements, and aren't rates of growth or etching.", "tables": [{"of": "From the gas over the saddle. It's for a free site and an ideal gas at 1 Torr, and holds while adsorbed molecules mostly desorb again. None is given where they would mostly fill the site.", "rates": [{"celsius": 600, "log10_per_second": {"r²SCAN+rVV10": 4.1, "HSE06-D3(BJ)": null, "rev-vdW-DF2": 4.3, "RPBE": -0.5, "ωB97M-V on a cluster": 4.4}}, {"celsius": 800, "log10_per_second": {"r²SCAN+rVV10": 3.5, "HSE06-D3(BJ)": null, "rev-vdW-DF2": 3.7, "RPBE": -0.2, "ωB97M-V on a cluster": 3.7}}, {"celsius": 1000, "log10_per_second": {"r²SCAN+rVV10": 3.2, "HSE06-D3(BJ)": 4.1, "rev-vdW-DF2": 3.3, "RPBE": 0.0, "ωB97M-V on a cluster": 3.4}, "spread_in_decades": 0.9}]}, {"of": "From the path's start over the saddle. The molecule can desorb instead, so this doesn't rank gases by how readily they react.", "rates": [{"celsius": 400, "log10_per_second": {"r²SCAN+rVV10": 11.4, "HSE06-D3(BJ)": 11.5, "rev-vdW-DF2": 11.3, "RPBE": null, "ωB97M-V on a cluster": 10.7}, "spread_in_decades": 0.8}, {"celsius": 600, "log10_per_second": {"r²SCAN+rVV10": 11.5, "HSE06-D3(BJ)": 11.6, "rev-vdW-DF2": 11.4, "RPBE": null, "ωB97M-V on a cluster": 11.0}, "spread_in_decades": 0.6}, {"celsius": 800, "log10_per_second": {"r²SCAN+rVV10": 11.6, "HSE06-D3(BJ)": 11.7, "rev-vdW-DF2": 11.6, "RPBE": null, "ωB97M-V on a cluster": 11.2}, "spread_in_decades": 0.5}, {"celsius": 1000, "log10_per_second": {"r²SCAN+rVV10": 11.7, "HSE06-D3(BJ)": 11.8, "rev-vdW-DF2": 11.6, "RPBE": null, "ωB97M-V on a cluster": 11.3}, "spread_in_decades": 0.5}]}, {"of": "Backwards from the path's end over the saddle.", "rates": [{"celsius": 400, "log10_per_second": {"r²SCAN+rVV10": -0.1, "HSE06-D3(BJ)": 0.0, "rev-vdW-DF2": 1.3, "RPBE": 2.8, "ωB97M-V on a cluster": -0.4}, "spread_in_decades": 1.7}, {"celsius": 600, "log10_per_second": {"r²SCAN+rVV10": 2.8, "HSE06-D3(BJ)": 2.9, "rev-vdW-DF2": 3.9, "RPBE": 5.1, "ωB97M-V on a cluster": 2.6}, "spread_in_decades": 1.3}, {"celsius": 800, "log10_per_second": {"r²SCAN+rVV10": 4.7, "HSE06-D3(BJ)": 4.8, "rev-vdW-DF2": 5.6, "RPBE": 6.5, "ωB97M-V on a cluster": 4.5}, "spread_in_decades": 1.1}, {"celsius": 1000, "log10_per_second": {"r²SCAN+rVV10": 6.0, "HSE06-D3(BJ)": 6.0, "rev-vdW-DF2": 6.7, "RPBE": 7.5, "ωB97M-V on a cluster": 5.8}, "spread_in_decades": 0.9}]}]}, "notes": ["HSE06-D3(BJ)'s exact exchange is on VASP's coarser grid (PRECFOCK = Fast). "], "states": {"about": "All of these are r²SCAN+rVV10's, unless a key names another method. An atom's number is its place in the cell, and a bonded neighbour is any atom within about 1.3 times the sum of the covalent radii, which at a saddle can be a mere contact. Energies count from the surface before the step, with any arriving gas far away. An imaginary wavenumber is from DFT's curvature along a direction that the optimiser's model gave, so its size is roughly a lower limit. Stiff vibrations are the harmonic ones above 1300 cm⁻¹, of the atoms around the reacting bonds alone. A slab's gap and edges are those of the whole thin slab at its k-points, surface states and underside included, so they aren't the material's own. Those points omit Γ, so they can overstate even the slab's gap, and serve only to compare states. Where a molecule has no bound empty level, its LUMO is a state of its box. The dipole is the whole cell's, and is positive where its positive end is on top. Bader's charges are left out where their basins were doubtful, and on a slab with covalent bonds between like atoms, where their signs can mislead. Hirshfeld's are on another scale, and are usually several times smaller. ", "in_order": [{"state": "the surface before the step", "is": "a minimum", "bonded_neighbours_Å": {"Si11": "Si12 2.30, Si27 2.38, Si23 2.38", "Si12": "Si11 2.30, Si28 2.33, Si24 2.33"}, "hirshfeld_charges_e": {"Si11": -0.05, "Si12": 0.1}, "gap_eV": {"r²SCAN+rVV10": 1.16, "HSE06-D3(BJ)": 1.56}, "band_edges_from_the_vacuum_eV": {"r²SCAN+rVV10": {"highest_filled": -6.06, "lowest_empty": -4.9}, "HSE06-D3(BJ)": {"highest_filled": -6.31, "lowest_empty": -4.75}}, "dipole_e_Å": -1.1}, {"state": "the arriving gas", "is": "a molecule of SiH₂Br₂", "lengths_Å": {"Si159–Br160": 2.2}, "stiff_vibrations_per_cm": [2254, 2270], "bonded_neighbours_Å": {"Si159": "H162 1.47, H163 1.47, Br160 2.20, Br161 2.20", "Br160": "Si159 2.20"}, "hirshfeld_charges_e": {"Si159": 0.31, "Br160": -0.09}, "homo_lumo_gap_eV": {"r²SCAN+rVV10": 6.38, "HSE06-D3(BJ)": 7.02}}, {"state": "the path's start", "is": "a minimum", "energy_eV": -0.78, "lengths_Å": {"Si159–Si12": 3.47, "Br160–Si11": 2.54, "Si159–Br160": 2.31}, "stiff_vibrations_per_cm": [2275, 2317], "bonded_neighbours_Å": {"Si11": "Si23 2.35, Si27 2.35, Si12 2.39, Br160 2.54", "Si12": "Si24 2.39, Si28 2.39, Si11 2.39", "Si159": "H162 1.47, H163 1.47, Br161 2.20, Br160 2.31", "Br160": "Si159 2.31, Si11 2.54"}, "hirshfeld_charges_e": {"Si11": 0.07, "Si12": -0.09, "Si159": 0.31, "Br160": 0.09}, "gap_eV": {"r²SCAN+rVV10": 1.49, "HSE06-D3(BJ)": 1.89}, "dipole_e_Å": -0.68}, {"state": "the saddle", "is": "a saddle", "energy_eV": -0.68, "lengths_Å": {"Si159–Si12": 2.88, "Br160–Si11": 2.41, "Si159–Br160": 2.41}, "angles_deg": {"Br160–Si159–Si12": 82, "Si159–Br160–Si11": 98}, "stiff_vibrations_per_cm": [2252, 2312], "bonded_neighbours_Å": {"Si11": "Si23 2.34, Si27 2.34, Si12 2.37, Br160 2.41", "Si12": "Si11 2.37, Si24 2.38, Si28 2.38, Si159 2.88", "Si159": "H163 1.47, H162 1.47, Br161 2.27, Br160 2.41, Si12 2.88", "Br160": "Si159 2.41, Si11 2.41"}, "hirshfeld_charges_e": {"Si11": 0.07, "Si12": -0.06, "Si159": 0.27, "Br160": 0.1}, "gap_eV": {"r²SCAN+rVV10": 1.59, "HSE06-D3(BJ)": 1.99}, "dipole_e_Å": -1.07}, {"state": "the path's end", "is": "a minimum", "energy_eV": -2.42, "lengths_Å": {"Si159–Si12": 2.36, "Br160–Si11": 2.22, "Si159–Br160": 4.54}, "stiff_vibrations_per_cm": [2227, 2247], "bonded_neighbours_Å": {"Si11": "Br160 2.22, Si23 2.36, Si27 2.36, Si12 2.42", "Si12": "Si159 2.36, Si28 2.36, Si24 2.36, Si11 2.42", "Si159": "H162 1.48, H163 1.48, Br161 2.21, Si12 2.36", "Br160": "Si11 2.22"}, "hirshfeld_charges_e": {"Si11": 0.09, "Si12": 0.0, "Si159": 0.19, "Br160": -0.06}, "gap_eV": {"r²SCAN+rVV10": 1.84, "HSE06-D3(BJ)": 2.29}, "dipole_e_Å": -1.13}]}, "structures": {"about": "Positions in Å of the reacting groups and the atoms that hold them, with the vacuum along +z. The slab is periodic in its plane, so two bonded atoms may be printed a cell apart. The minima and saddles are r²SCAN+rVV10's.", "the path's start": "Si11 8.66 7.69 14.75; Si12 10.99 7.69 15.26; Si23 7.80 5.75 13.74; Si24 11.42 5.86 13.79; Si27 7.80 9.62 13.74; Si28 11.42 9.52 13.80; Si159 9.42 7.72 18.36; Br160 7.53 7.68 17.03; Br161 8.58 7.75 20.38; H162 10.12 6.46 18.11; H163 10.10 8.99 18.06", "the saddle": "Si11 8.57 7.69 14.78; Si12 10.91 7.69 15.19; Si23 7.78 5.74 13.75; Si24 11.43 5.83 13.80; Si27 7.78 9.64 13.75; Si28 11.43 9.54 13.80; Si159 10.26 7.74 18.00; Br160 8.01 7.69 17.13; Br161 9.46 7.81 20.12; H162 10.90 6.42 17.97; H163 10.90 9.05 17.89", "the path's end": "Si11 8.40 7.69 14.98; Si12 10.82 7.69 15.04; Si23 7.79 5.77 13.75; Si24 11.42 5.79 13.77; Si27 7.79 9.61 13.75; Si28 11.42 9.59 13.77; Si159 12.00 7.71 17.08; Br160 7.46 7.68 16.99; Br161 10.73 7.75 18.89; H162 12.83 6.48 17.13; H163 12.85 8.91 17.09"}, "run_times": ["relaxations with the learned potential PET-MAD and D3(BJ) (158 atoms): 81 s on 8 vCPUs (AMD EPYC).", "search for the step's paths with the learned potential PET-MAD and D3(BJ) (163 atoms): 3,673 s on 16 vCPUs (AMD EPYC).", "single points of a molecule or a capped cluster in HSE06-D3(BJ), ωB97M-V, r²SCAN+rVV10, in a triple-zeta basis, in PySCF, 2 runs (5 to 21 atoms): 51 to 284 s each on 8 vCPUs (AMD EPYC, Intel Xeon).", "single points of a molecule or a capped cluster in HSE06-D3(BJ), ωB97M-V, r²SCAN+rVV10, in a triple-zeta basis, in PySCF, 3 runs (26 atoms): 311 to 325 s each on 16 vCPUs (AMD EPYC)."]}